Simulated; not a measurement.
{"formula": "CaAg3In2", "space_group": "C2/m", "property": "optical response and colour of a metal", "method": {"name": "r²SCAN", "program": "dft", "known_error": "In our tests on 21 metals, its reflectance near 633 nm missed the measured one by 4 percentage points in the median, but by 19 to 28 in copper, TiN and AuAl₂, and in an earlier test by 38 in VN."}, "notes": ["The spectrum is that of independent particles, without local fields or spin–orbit coupling. The free electrons' damping isn't calculated, but taken as 0.1 eV. The transitions between bands are smeared by 0.1 eV, and their lifetimes, which would smooth peaks and dips, are left out.", "A reflectance is a flat surface's at normal incidence, and the colour is that of its mirror reflection in daylight. They and ε are means over polarisations. The film is free-standing and has that mean ε, and the sunlight is AM1.5G. The sphere is far smaller than the wavelength, and a value for a range is a mean over photon energy.", "r²SCAN puts the filled d bands of Ag too high, so any transitions from them begin too low, in a true metal by some tenths of an eV.", "The lowest plasmon is taken as the first energy at which ε₁ rises through zero with an ε₂ under 2, or under 5 if that zero is sharp. The strongest peak of energy loss can lie far higher. Over 8 eV ε₁ often grazes zero, so the plasmon can be many eV wide, and another zero could have counted. Its energy hasn't been tested against measurement."], "structure": {"cell": {"a": 17.484, "b": 4.681, "c": 6.607, "beta": 102.59}, "sites": [["Ca", "4i", 0.1172, 0, 0.1494], ["Ag", "4i", 0.0708, 0, 0.6481], ["Ag", "4i", 0.3031, 0, 0.0822], ["Ag", "4i", 0.3695, 0, 0.5063], ["In", "4i", 0.232, 0, 0.6605], ["In", "4i", 0.4827, 0, 0.2134]], "relaxed_in": "r²SCAN", "starting_structure": "a calculated one from the Alexandria database"}, "values": {"unscreened_plasma_energy_of_free_electrons_eV": 4.74, "least_unscreened_plasma_energy_over_polarisations_eV": 3.62, "polarisation_of_plasmon_and_onset": "in the direction in which the crystal conducts best", "lowest_plasmon_eV": 10.28, "interband_onset_eV": null, "reflectance_percent": {"450 nm": 63, "550 nm": 67, "633 nm": 67, "650 nm": 68}, "permittivity_at_633_nm": {"ε1": -11, "ε2": 18}, "interband_ε2": {"0.5 eV": 99, "0.75 eV": 62, "1 eV": 43, "1.25 eV": 30, "1.5 eV": 21, "2 eV": 17, "3 eV": 9.3, "5 eV": 3.9}, "plasmonic_quality_−ε1/ε2_at_633_nm": 0.63, "colour_CIELAB": {"L*": 85, "a*": -1, "b*": 3, "C*": 3}, "sunlight_absorbed_by_an_opaque_piece_percent": 29, "daylight_through_a_10_nm_film_percent": 26, "width_of_hyperbolic_range_eV": 0.0, "absorption_of_a_small_sphere_in_water_um2_per_um3": {"400 to 700 nm": 18, "700 to 1350 nm": 3.9}, "mean_interband_ε2_from_800_to_2500_nm": 47}, "ground_state": {"method": "r²SCAN", "program": "dft", "energy_above_hull_meV_per_atom": 34, "magnetic_order": "none"}, "notes_on_the_results": {"notes": ["The free electrons' plasma energy is 4.74 eV (5.4 along b, 5.0 at 35° from a and 3.6 at 48° from c). The plasmon is given for light polarised in the direction in which the crystal conducts best. With the transitions between bands, the lowest plasmon lies at 10.28 eV, where that polarisation's ε₁ rises through zero and ε₂, with the free electrons' part, is 0.98.", "For light polarised in the direction in which the crystal conducts best, the ε₂ of the transitions between bands is already over 1 at 0.3 eV, the lowest energy that is looked at, so no onset is given. A clear window, in which it stays under 1 just above the plasmon, is looked for only where the plasmon lies under 5 eV.", "At 633 nm, by axis, ε is −18 + 15i at 20° from c, −7.8 + 14i along b and −7.5 + 24i at 33° from a. Depending on the polarisation, the reflectance runs from 61 to 76%, a contrast of 15 points.", "The absorption of a small sphere of it in water has no strong, clear peak between 0.5 and 5 eV, but rises to 114 μm² per μm³ by 5 eV. The sphere's plasmon needs ε₁ near −3.5 and a small ε₂."]}, "run_times": {"this_property": ["r²SCAN single point with independent-particle optics (12 atoms, 240 k-points, 120-point k-mesh for the optics, 180 bands, k·p interpolation between the k-points): 61 s on 16 vCPUs (AMD EPYC)."]}}